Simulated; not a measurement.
{"formula": "K3HSe", "space_group": "Pm-3m", "property": "band gap", "method": {"name": "HSE06, without phonons or spin–orbit coupling, but for the values that name the coupling", "program": "dft", "known_error": "In our tests on 150 semiconductors to which it gave 1 to 4 eV, HSE06 missed the measured gap by 0.3 eV on average, and was up to about 1 eV too narrow in ionic ones."}, "notes": ["The change that spin–orbit coupling makes to the gap is from HSE06 made self-consistent with it.", "In our tests on 16 gaps under 4 eV, HSE06 with the coupling was 0.2 eV narrower than measured on average, and it can be 1 eV narrower in an ionic crystal."], "structure": {"cell": {"a": 5.095}, "sites": [["K", "3c", 0, 0.5, 0.5], ["H", "1b", 0.5, 0.5, 0.5], ["Se", "1a", 0, 0, 0]], "relaxed_in": "r²SCAN+rVV10", "starting_structure": "a calculated one from the Alexandria database"}, "values": {"band_gap_eV": 3.98, "gap_type": "direct", "valence_top_at": "Γ", "conduction_bottom_at": "Γ", "least_direct_gap_eV": 3.98, "band_gap_with_spin_orbit_eV": 3.87, "least_direct_gap_with_spin_orbit_eV": 3.87}, "ground_state": {"method": "r²SCAN+rVV10", "program": "dft", "energy_above_hull_meV_per_atom": 17, "band_gap_eV": 3.58, "magnetic_order": "none"}, "run_times": {"this_property": ["HSE06 single point with band energies (5 atoms, 54 k-points, bands at 2 k-points): 9 s on 16 vCPUs (Intel Xeon).", "r²SCAN+SOC single point with band energies (5 atoms, 54 k-points, with a search for the band edges over many further k-points): 4 s on 16 vCPUs (Intel Xeon).", "HSE06+SOC single point (5 atoms, 54 k-points): 23 s on 16 vCPUs (Intel Xeon).", "r²SCAN single point, 2 runs (5 atoms): 5 s (5×5×5 k-mesh) and 5 s (250 k-points) on 4 vCPUs (Intel Xeon).", "r²SCAN single point with band energies, 2 runs (5 atoms, 5×5×5 k-mesh): 6 s (bands at 2 k-points) and 9 s (bands at 36 k-points) on 4 vCPUs (Intel Xeon).", "Together these used 11 vCPU-minutes."]}}